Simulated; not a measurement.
{"series": "Substitutes for As, and its vacancy, at the 30° Shockley partial (Ga core) in GaAs", "what_changes": "the defect", "about": "These values are gathered from the members' own records, and the series may have further members that aren't given here. A pair of members is compared in the methods that have both. The methods disagree on it if two put it in opposite orders, each by more than any stated margin, and it's otherwise too close to tell if one is within that margin. Signs are counted likewise. A percentage is null where the mean size is within the margin. Agreement between methods doesn't show that they're right.", "quantities": [{"quantity": "the binding energy at the best place found, with the Fermi level at mid-gap unless a note says otherwise, in eV (positive for attraction)", "methods_and_checks": ["Plane-wave PAW DFT, on periodic arrays of dislocations 1 to 4 nm apart. r²SCAN relaxed the structures, and the other methods are single points. This kind of calculation missed its small check against measurements. In Si, r²SCAN binds neutral O 44% and neutral B 90% more strongly than measured, and neutral Au 53% more weakly, though measurements average over sites. A weaker check of sites, mostly against images of nitride alloys, passed with 9 of 10: in eight cases in GaN, AlN and diamond (four from one experiment) r²SCAN puts the solute on the observed side of the core, as its size alone would, and in GaN it picks the dislocation that gathers more Al, but not the one that gathers more Mg. Binding energies in other hosts, and the charge levels, are unchecked."], "members": [{"member": "vacancy", "note": "Its charge is +1 at the core and +1 in the perfect crystal. Its record lists doubts.", "r²SCAN": 1.1, "HSE06": 1.14, "dielectric-dependent r²SCAN hybrid": 1.13}, {"member": "C", "note": "Its charge is +1 at the core and −1 in the perfect crystal. Its record lists doubts."}, {"member": "N", "r²SCAN": 0.44, "HSE06": 0.47, "dielectric-dependent r²SCAN hybrid": 0.46}, {"member": "O", "note": "Its charge is +1 at the core and +1 in the perfect crystal. Its record lists doubts.", "r²SCAN": 0.95, "HSE06": 0.98, "dielectric-dependent r²SCAN hybrid": 1.0}, {"member": "Si", "note": "Its charge is +1 at the core and −1 in the perfect crystal. Its record lists doubts.", "r²SCAN": -0.06, "HSE06": 0.03, "dielectric-dependent r²SCAN hybrid": -0.03}, {"member": "P", "r²SCAN": 0.07, "HSE06": 0.08, "dielectric-dependent r²SCAN hybrid": 0.08}, {"member": "S", "note": "Its charge is +1 at the core and +1 in the perfect crystal. Its record lists doubts.", "r²SCAN": 0.45, "HSE06": 0.47, "dielectric-dependent r²SCAN hybrid": 0.46}, {"member": "Ga", "note": "Its charge is 0 at the core and −1 in the perfect crystal.", "r²SCAN": 0.73, "HSE06": 0.87, "dielectric-dependent r²SCAN hybrid": 0.76}, {"member": "Ge", "note": "Its charge is +1 at the core and −1 in the perfect crystal. Its record lists doubts.", "r²SCAN": -0.02, "HSE06": 0.07, "dielectric-dependent r²SCAN hybrid": 0.01}, {"member": "Se", "note": "Its charge is +1 at the core and +1 in the perfect crystal. Its record lists doubts."}, {"member": "Sb", "r²SCAN": 0.25, "HSE06": 0.24, "dielectric-dependent r²SCAN hybrid": 0.25}, {"member": "Te", "note": "Its charge is +1 at the core and +1 in the perfect crystal. Its record lists doubts.", "r²SCAN": 0.43, "HSE06": 0.42, "dielectric-dependent r²SCAN hybrid": 0.44}, {"member": "Bi"}]}]}